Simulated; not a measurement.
{"formula": "Sr2BiIn3O8", "space_group": "R3m", "property": "orbital make-up of the electronic states", "method": {"name": "r²SCAN, with Löwdin's projections of the states", "program": "our DFT code", "known_error": "In our tests on 61 crystals, our DFT code and VASP agreed within 0.05 eV on a centre and 1 point on a share nine times in ten, but another choice of orbitals often changes a share by 10 to 60% of itself, and typically moves a centre by 0.1 eV, or by 0.3 for an early metal's d and 0.7 for a metal's p."}, "notes": ["Our DFT code projects the states on free atoms' orbitals, made orthogonal by Löwdin's method, and our own script averages over energy, so counts and shares are approximate.", "A shell's centre is the mean energy of the middle 80% of its filled states, over all its element's atoms, and its marks are the means around their 10% and 90% points. Its count includes its share of the bonds, so a formally empty shell has one too.", "What a shell has below the lowest energy that is counted, as in the 2s bands of N, O and F, is left out, so its count can be short.", "Energies are from the valence-band top, and states are counted down to −12 eV, or −17 for Bi 6s and In 5s. A shell may have gaps between its marks, so its centre is a mean and needn't be a level. Weight in a distant band can pull a mark far out, and the centre too.", "The shares of the highest filled and the lowest empty state are means over any states that are degenerate with them. Those within 0.3 eV can differ, since a flatter band nearby can outweigh that state.", "The rest of the states lies in shells that aren't named, such as most elements' outer s, or in no orbital, as between the atoms. Most metals' empty p shells aren't projected on, so their neighbours' counts and shares take in part of that weight.", "The empty d shell of Sr is projected on for the shares, and not for the counts.", "The d shell of Sr is wide enough to take in part of the neighbours' states, so its weight in the filled states can be too high.", "These states are calculated without spin–orbit coupling, which would split Bi 6p and In 5p.", "The remaining notes are on the crystal's structure and ground state.", "With spin–orbit coupling a gap in r²SCAN is usually too narrow, so it needn't be nearer the real one than the gap without."], "structure": {"cell": {"a": 6.616, "c": 17.718}, "sites": [["Sr", "3a", 0, 0, 0], ["Sr", "3a", 0, 0, 0.3737], ["Bi", "3a", 0, 0, 0.6177], ["In", "9b", 0.1705, 0.8295, 0.8306], ["O", "3a", 0, 0, 0.232], ["O", "3a", 0, 0, 0.7783], ["O", "9b", 0.1505, 0.8495, 0.0975], ["O", "9b", 0.1705, 0.8295, 0.569]], "relaxed_in": "r²SCAN", "starting_structure": "a calculated one from the Alexandria database"}, "values": {"filled_shells": {"Bi 6s": {"electrons_per_atom": 1.7, "centre_eV": -8.71, "lower_mark_eV": -9.9, "upper_mark_eV": -1.3}, "Bi 6p": {"electrons_per_atom": 1.5, "centre_eV": -3.43, "lower_mark_eV": -5.0, "upper_mark_eV": -1.5}, "In 5s": {"electrons_per_atom": 0.6, "centre_eV": -4.65, "lower_mark_eV": -5.4, "upper_mark_eV": -3.4}, "In 5p": {"electrons_per_atom": 0.7, "centre_eV": -2.92, "lower_mark_eV": -4.1, "upper_mark_eV": -1.5}, "O 2p": {"electrons_per_atom": 5.0, "centre_eV": -2.01, "lower_mark_eV": -4.3, "upper_mark_eV": -0.7}}, "shares_within_0.3_eV_of_the_valence_band_top_percent": {"O 2p": 82, "Bi 6s": 11, "Bi 6p": 3, "In 5p": 1, "the rest": 3}, "shares_within_0.3_eV_of_the_conduction_band_bottom_percent": {"Bi 6p": 24, "O 2p": 18, "In 5s": 17, "Sr 4d": 9, "In 5p": 3, "Bi 6s": 2, "the rest": 28}, "shares_of_the_highest_filled_state_percent": {"O 2p": 83, "Bi 6s": 11, "Bi 6p": 1, "In 5s": 1, "the rest": 3}, "shares_of_the_lowest_empty_state_percent": {"Bi 6p": 31, "In 5s": 23, "O 2p": 18, "Sr 4d": 9, "In 5p": 1, "Bi 6s": 1, "the rest": 17}}, "ground_state": {"method": "r²SCAN", "program": "our DFT code", "energy_above_hull_meV_per_atom": 97, "magnetic_order": "none"}, "notes_on_the_results": {"notes": ["The remaining notes are on the crystal's structure and ground state.", "Without spin–orbit coupling, a wide gap in r²SCAN of an oxide of Bi is typically within about 10% of the measured edge of absorption."]}, "run_times": {"this_property": ["Our DFT code, r²SCAN single point with density of states, 2 runs (14 atoms, 5×5×5 k-mesh, 10×10×10 k-mesh for the density of states): 28 s each on 16 vCPUs (AMD EPYC).", "Of these, the runs added for the analysis of the shells (methods run: r²SCAN) used 7.5 vCPU-minutes.", "Of these, the runs added for the analysis of the band edges (methods run: r²SCAN) used 7.5 vCPU-minutes.", "A calculation may also rest on runs that weren't added for it."]}}